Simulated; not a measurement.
{"formula": "Cs2HfSe3", "space_group": "Cmcm", "property": "Bader charges", "method": {"name": "r²SCAN+rVV10, with Bader's analysis of the density", "program": "our DFT code", "known_error": "In our tests on over 100 crystals, our DFT code's and VASP's mean charges of an element differed by 0.01 e in the median, and by about 0.3 e at most, in perchlorates, where our DFT code's match a calculation with all the electrons."}, "notes": ["A Bader charge is not an oxidation state: in a salt it's usually smaller, and in an alloy it also counts how the atoms share the space.", "Our own script averages the atoms' charges, and gives any maximum of the density on a bond between two like atoms of a non-metal or metalloid to those atoms.", "The values leave out spin–orbit coupling.", "The remaining notes are on the crystal's structure and ground state.", "The gap in r²SCAN+rVV10 is typically 20 to 30% too narrow, by our tests."], "values": {"mean_charges_e": {"Cs": 0.8, "Hf": 2.02, "Se": -1.21}, "mean_basin_volumes_Å3": {"Cs": 39.8, "Hf": 14.8, "Se": 41.3}}, "structure": {"cell": {"a": 12.976, "b": 9.509, "c": 7.082}, "sites": [["Cs", "8g", 0.1535, 0.1633, 0.25], ["Hf", "4c", 0, 0.5805, 0.25], ["Se", "4c", 0, 0.8399, 0.25], ["Se", "8e", 0.3623, 0, 0]], "relaxed_in": "r²SCAN+rVV10", "starting_structure": "a calculated one, made by putting other elements into a structure from the Materials Project or the Crystallography Open Database and relaxing it with the learned potential PET-OMat"}, "ground_state": {"method": "r²SCAN+rVV10", "program": "our DFT code", "energy_above_hull_meV_per_atom": 0, "magnetic_order": "none"}, "run_times": {"this_property": ["Our DFT code, r²SCAN+rVV10 single point with Bader charges (12 atoms, 90 k-points): 80 s on 4 vCPUs (Intel Xeon)."]}}